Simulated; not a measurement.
{"formula": "Mg2Zn2In3", "space_group": "Cmmm", "property": "optical response and colour of a metal", "method": {"name": "r²SCAN", "program": "dft", "known_error": "In our tests on 21 metals, its reflectance near 633 nm missed the measured one by 4 percentage points in the median, but by 19 to 28 in copper, TiN and AuAl₂, and in an earlier test by 38 in VN."}, "notes": ["The spectrum is that of independent particles, without local fields or spin–orbit coupling. The free electrons' damping isn't calculated, but taken as 0.1 eV. The transitions between bands are smeared by 0.1 eV, and their lifetimes, which would smooth peaks and dips, are left out.", "A reflectance is a flat surface's at normal incidence, and the colour is that of its mirror reflection in daylight. They and ε are means over polarisations. The film is free-standing and has that mean ε, and the sunlight is AM1.5G. The sphere is far smaller than the wavelength, and a value for a range is a mean over photon energy.", "The lowest plasmon is taken as the first energy at which ε₁ rises through zero with an ε₂ under 2, or under 5 if that zero is sharp. The strongest peak of energy loss can lie far higher. Over 8 eV ε₁ often grazes zero, so the plasmon can be many eV wide, and another zero could have counted. Its energy hasn't been tested against measurement."], "values": {"unscreened_plasma_energy_of_free_electrons_eV": 7.61, "least_unscreened_plasma_energy_over_polarisations_eV": 6.84, "polarisation_of_plasmon_and_onset": "along c", "lowest_plasmon_eV": 11.42, "interband_onset_eV": null, "reflectance_percent": {"450 nm": 83, "550 nm": 84, "633 nm": 83, "650 nm": 83}, "permittivity_at_633_nm": {"ε1": -33, "ε2": 26}, "interband_ε2": {"0.5 eV": 109, "0.75 eV": 95, "1 eV": 77, "1.25 eV": 46, "1.5 eV": 36, "2 eV": 24, "3 eV": 8.0, "5 eV": 1.4}, "plasmonic_quality_−ε1/ε2_at_633_nm": 1.3, "colour_CIELAB": {"L*": 93, "a*": -1, "b*": 0, "C*": 1}, "sunlight_absorbed_by_an_opaque_piece_percent": 16, "daylight_through_a_10_nm_film_percent": 13, "width_of_hyperbolic_range_eV": 0.0, "absorption_of_a_small_sphere_in_water_um2_per_um3": {"400 to 700 nm": 6.2, "700 to 1350 nm": 1.7}, "mean_interband_ε2_from_800_to_2500_nm": 71}, "structure": {"cell": {"a": 4.359, "b": 19.15, "c": 3.561}, "sites": [["Mg", "4i", 0, 0.1674, 0], ["Zn", "4j", 0, 0.2817, 0.5], ["In", "2a", 0, 0, 0], ["In", "4j", 0, 0.4211, 0.5]], "relaxed_in": "r²SCAN", "starting_structure": "a calculated one from the Alexandria database"}, "ground_state": {"method": "r²SCAN", "program": "dft", "energy_above_hull_meV_per_atom": 63, "magnetic_order": "none"}, "notes_on_the_results": {"notes": ["The free electrons' plasma energy is 7.61 eV (7.6 along a, 6.8 along b and 8.4 along c). The plasmon is given for light polarised along c, where the crystal conducts best. With the transitions between bands, the lowest plasmon lies at 11.42 eV, where that polarisation's ε₁ rises through zero and ε₂, with the free electrons' part, is 0.27.", "For light polarised along c, the ε₂ of the transitions between bands is already over 1 at 0.3 eV, the lowest energy that is looked at, so no onset is given. A clear window, in which it stays under 1 just above the plasmon, is looked for only where the plasmon lies under 5 eV.", "At 633 nm, depending on the polarisation, it reflects 77% along a, 85% along b and 87% along c, a contrast of 10 points.", "The absorption of a small sphere of it in water has no strong, clear peak between 0.5 and 5 eV, but rises to 99 μm² per μm³ by 5 eV. The sphere's plasmon needs ε₁ near −3.5 and a small ε₂."]}, "run_times": {"this_property": ["r²SCAN single point with independent-particle optics (7 atoms, 448 k-points, 224-point k-mesh for the optics, 89 bands, k·p interpolation between the k-points): 86 s on 4 vCPUs (AMD EPYC)."]}}